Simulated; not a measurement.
{"formula": "C8H18N2O4", "space_group": "C2/m", "property": "electric field gradients and quadrupole couplings", "method": {"name": "r²SCAN+rVV10", "program": "dft", "known_error": "In our tests on 74 crystals, 83 quadrupole couplings of various elements lay typically 10% from the measured ones, and within 25% four times in five, though small ones can be far off."}, "notes": ["The gradients are for atoms at rest. Vzz is the tensor's principal value of largest size. A coupling is the size of eQVzz/h, for the isotope's tabulated quadrupole moment Q (Stone, IAEA, INDC(NDS)-0833, 2021). A site's number counts its element's sites in the structure's order.", "Our tests had no ²H, and no ¹⁴N in a molecule. Where water or a CH₃, NH₃ or NH₄ group turns, a measured coupling is an average, and can be far smaller.", "The remaining notes are on the crystal's structure and ground state.", "In a crystal of molecules, the gap in r²SCAN+rVV10 was typically 35 to 45% narrower than by G₀W₀ in our tests."], "caution": "Some of these results are doubtful; see the notes after them.", "structure": {"cell": {"a": 13.381, "b": 6.762, "c": 5.705, "beta": 102.02}, "sites": [["C", "4i", 0.1715, 0, 0.0521], ["C", "4i", 0.2524, 0, 0.9018], ["C", "8j", 0.0464, 0.3187, 0.4435], ["H", "4i", 0.0947, 0, 0.9407], ["H", "4i", 0.327, 0, 0.5646], ["H", "4i", 0.367, 0, 0.2949], ["H", "8j", 0.0242, 0.3181, 0.2479], ["H", "8j", 0.095, 0.1914, 0.5044], ["H", "8j", 0.1812, 0.1301, 0.1677], ["O", "4i", 0.2244, 0, 0.6763], ["O", "4i", 0.3451, 0, 0.0092], ["N", "4i", 0.3923, 0, 0.4853]], "relaxed_in": "r²SCAN+rVV10", "starting_structure": "a measured one from the Crystallography Open Database"}, "values": {"sites": {"C1": {"Vzz_1e21_V_per_m2": 0.63, "asymmetry": 0.06}, "C2": {"Vzz_1e21_V_per_m2": 4.02, "asymmetry": 0.28}, "C3": {"Vzz_1e21_V_per_m2": 3.32, "asymmetry": 0.39}, "H1": {"Vzz_1e21_V_per_m2": 2.86, "asymmetry": 0.03, "isotope": "2H", "quadrupole_coupling_size_MHz": 0.198, "highest_NQR_line_MHz": 0.15}, "H2": {"Vzz_1e21_V_per_m2": 1.74, "asymmetry": 0.07, "isotope": "2H", "quadrupole_coupling_size_MHz": 0.12, "highest_NQR_line_MHz": 0.092}, "H3": {"Vzz_1e21_V_per_m2": 1.61, "asymmetry": 0.03, "isotope": "2H", "quadrupole_coupling_size_MHz": 0.111, "highest_NQR_line_MHz": 0.084}, "H4": {"Vzz_1e21_V_per_m2": 2.64, "asymmetry": 0.06, "isotope": "2H", "quadrupole_coupling_size_MHz": 0.183, "highest_NQR_line_MHz": 0.139}, "H5": {"Vzz_1e21_V_per_m2": 2.51, "asymmetry": 0.06, "isotope": "2H", "quadrupole_coupling_size_MHz": 0.174, "highest_NQR_line_MHz": 0.133}, "H6": {"Vzz_1e21_V_per_m2": 2.81, "asymmetry": 0.04, "isotope": "2H", "quadrupole_coupling_size_MHz": 0.194, "highest_NQR_line_MHz": 0.148}, "O1": {"Vzz_1e21_V_per_m2": -12.3, "asymmetry": 0.53, "isotope": "17O", "quadrupole_coupling_size_MHz": 7.59, "highest_NQR_line_MHz": 2.17}, "O2": {"Vzz_1e21_V_per_m2": -11.7, "asymmetry": 0.66, "isotope": "17O", "quadrupole_coupling_size_MHz": 7.25, "highest_NQR_line_MHz": 2.03}, "N": {"Vzz_1e21_V_per_m2": -3.8, "asymmetry": 0.88, "Vzz_axis": "at 35° to the line to its nearest atom, an H", "isotope": "14N", "quadrupole_coupling_size_MHz": 1.88, "highest_NQR_line_MHz": 1.82}}}, "ground_state": {"method": "r²SCAN+rVV10", "program": "dft", "energy_above_hull_meV_per_atom": 95, "magnetic_order": "none"}, "notes_on_the_results": {"notes": ["By Löwdin's projections, N's p orbital along the axis of Vzz holds 1.45 electrons, and the two across it 1.26 each on average. These counts move charge from anions to cations, so they compare only between sites with like neighbours, and to about 0.03 electron. In our tests an imbalance of under 0.2 electron followed the gradient poorly.", "Where the asymmetry is near 1, Vzz's sign and axis say little.", "The remaining notes are on the crystal's structure and ground state.", "Its volume ends 6% smaller than in the measured structure from which it began. The calculation leaves out thermal and zero-point expansion."]}, "run_times": {"this_property": ["r²SCAN+rVV10 single point with electric field gradients (32 atoms, 189 k-points): 5 s on 16 vCPUs (AMD EPYC).", "r²SCAN+rVV10 single point (32 atoms, 189 k-points): 13 s on 16 vCPUs (Intel Xeon).", "Together these used 4.8 vCPU-minutes."]}}